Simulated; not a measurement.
{"formula": "C30H38S12", "space_group": "P-1", "property": "refractive index and optical absorption", "method": {"name": "r²SCAN+rVV10 by independent particles, moved to HSE06's gap, without excitons, local fields, phonons or spin–orbit coupling", "program": "dft", "known_error": "In our tests on three crystals of molecules or rare-gas atoms the refractive index was 6 to 9% too high, partly because their relaxed cells are denser than the measured ones."}, "notes": ["Local fields, which are strong in a molecule or a molecular ion, would lower the index most along its bonds, and can halve the birefringence.", "The onsets rest on HSE06's gap, which is too narrow in such crystals, and leave out excitons, which lower a real edge and so take back much of that error, or reverse it. In our two tests, that gap lay 0.3 and 0.4 eV above the measured edge of absorption."], "caution": "The crystal's structure or ground state is in some doubt; see the notes after the results.", "structure": {"cell": {"a": 5.315, "b": 8.787, "c": 18.527, "alpha": 77.66, "beta": 84.94, "gamma": 84.6}, "sites": [["C", "2i", 0.0404, 0.3925, 0.1068], ["C", "2i", 0.076, 0.083, 0.303], ["C", "2i", -0.0193, 0.1998, 0.7359], ["C", "2i", 0.098, 0.2683, 0.0604], ["C", "2i", 0.0696, 0.6515, 0.4669], ["C", "2i", 0.1411, 0.2296, 0.272], ["C", "2i", 0.1414, 0.3697, 0.4831], ["C", "2i", 0.1143, 0.1224, 0.805], ["C", "2i", 0.14, 0.7709, 0.9695], ["C", "2i", 0.2096, 0.5204, 0.4498], ["C", "2i", 0.2692, 0.4319, 0.141], ["C", "2i", 0.2541, 0.7324, 0.6387], ["C", "2i", 0.2803, 0.2333, 0.8284], ["C", "2i", 0.4384, 0.151, 0.8921], ["C", "2i", 0.4549, 0.6703, 0.6019], ["H", "2i", -0.0257, 0.0817, 0.8503], ["H", "2i", 0.1324, 0.6932, 0.2569], ["H", "2i", 0.0403, 0.4997, 0.9278], ["H", "2i", 0.1252, 0.7677, 0.4417], ["H", "2i", 0.0982, 0.8558, 1.0051], ["H", "2i", 0.1055, 0.6445, 0.849], ["H", "2i", 0.1876, 0.1631, 0.0943], ["H", "2i", 0.226, 0.5341, 0.166], ["H", "2i", 0.1164, 0.2326, 0.6883], ["H", "2i", 0.238, 0.3086, 0.0148], ["H", "2i", 0.1614, 0.3317, 0.844], ["H", "2i", 0.2357, 0.6664, 1.0022], ["H", "2i", 0.2317, 0.019, 0.7945], ["H", "2i", 0.2746, 0.8198, 0.9244], ["H", "2i", 0.3191, 0.1049, 0.9416], ["H", "2i", 0.4284, 0.4575, 0.0997], ["H", "2i", 0.4044, 0.2851, 0.7809], ["H", "2i", 0.4369, 0.7705, 0.093], ["H", "2i", 0.4442, 0.9473, 0.1236], ["S", "2i", 0.0352, 0.6163, 0.696], ["S", "2i", 0.2549, 0.9149, 0.2888], ["S", "2i", 0.1804, 0.9342, 0.6298], ["S", "2i", 0.3414, 0.2137, 0.4616], ["S", "2i", 0.4037, 0.2712, 0.2101], ["S", "2i", 0.4785, 0.5322, 0.3879]], "relaxed_in": "r²SCAN+rVV10", "starting_structure": "a measured one from the Crystallography Open Database"}, "values": {"refractive_index_at_long_wavelengths": 1.93, "electronic_permittivity": 3.73, "refractive_index_at_589_nm": 2.04, "refractive_index_at_589_nm_by_polarisation": {"at 35° from c": 1.71, "at 34° from b": 2.1, "at 47° from a": 2.26}, "birefringence_at_long_wavelengths": 0.429, "birefringence_at_589_nm": 0.548, "abbe_number": null, "onset_of_direct_absorption_at_1_per_μm_eV": 2.52, "onset_above_band_gap_eV": 0.17, "onset_of_direct_absorption_at_10_per_μm_eV": 2.97, "direct_absorption_at_589_nm_per_μm": 0, "efficiency_of_an_ideal_solar_cell_0.5_μm_thick_by_direct_absorption_percent": 11.6}, "ground_state": {"method": "r²SCAN+rVV10", "program": "dft", "energy_above_hull_meV_per_atom": 130, "magnetic_order": "none"}, "notes_on_the_results": {"notes": ["Every transition is moved up by 0.77 eV, which makes the least direct gap 2.36 eV, as in HSE06. That is also its band gap, to within 0.02 eV.", "The transition across r²SCAN+rVV10's least direct gap, at Γ, is forbidden or nearly so: its Kane energy 2|p|²/m is under 0.01 eV. The first transition at that point whose mean Kane energy is 1 eV or more lies 1.49 eV higher.", "Some polarisation reaches 1 per μm at 2.39 eV, and at 2.99 eV all of them do, a spread of 0.60 eV. The first polarisation lies at 32° from b and the last at 21° from c, 81° apart.", "Up to 9 eV, the mean ε₂, smoothed by 0.1 eV, has peaks of 1.4 at 3.1 eV, 2.2 at 3.8 eV, 2.7 at 4.8 eV and 3.3 at 8.4 eV.", "The mean index rises by 0.1379 from 656 to 486 nm, for an Abbe number of 7.5, which doesn't count, since the crystal absorbs at or near those wavelengths.", "Sunlight (AM1.5G) offers 8.2 mA/cm² above the band gap of 2.35 eV, of which a film 500 nm thick on a mirror, with no reflection at its front, absorbs 6.2. With only the radiative loss of a perfect absorber with that gap, a film's efficiency would be 11.6%.", "The remaining notes are on the crystal's structure and ground state.", "Its volume ends 7% smaller than in the measured structure from which it began. The calculation leaves out thermal and zero-point expansion.", "In our tests on crystals of molecules, so narrow a gap in r²SCAN+rVV10 was typically 25 to 40% narrower than HSE06's, which may itself be too narrow."]}, "run_times": {"this_property": ["HSE06 single point with band energies (80 atoms, 12 k-points, bands at 8 k-points): 71 s on 32 vCPUs (Intel Xeon).", "r²SCAN+rVV10 single point with independent-particle optics (80 atoms, 24 k-points, 12-point k-mesh for the optics, 314 bands, k·p interpolation between the k-points): 37 s on 16 vCPUs (AMD EPYC).", "r²SCAN+rVV10 single point with independent-particle optics (80 atoms, 24 k-points, 1 k-point for the optics, 105 empty bands): 30 s on 16 vCPUs (AMD EPYC).", "Together these used 56 vCPU-minutes."]}}